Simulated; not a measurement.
{"formula": "Tl4Ru2OCl10", "space_group": "I4/mmm", "property": "relaxed structure and formation energy", "method": {"name": "r²SCAN+rVV10", "program": "our DFT code"}, "notes": ["A learned potential took the relaxation's first steps, and DFT finished it. No distortion of lower symmetry was looked for, except any that an order of spins or orbitals brings, so the crystal may be unstable against one.", "The values with spin–orbit coupling rest on a further run, with no atom moved and the spins started along c. All the others leave it out. In our tests on six compounds, our DFT code and VASP differed by 0.01 eV per atom on average in the coupling's effect on the formation energy.", "The hull is built from a list of measured and predicted phases of these elements, in the same method. Most of those were relaxed by a learned potential and then loosely by DFT, which in a few left the potential's cell as it was.", "In our tests the cohesive energies of 22 transition metals missed by 0.4 eV per atom on average, and a compound carries its elements' errors in proportion.", "Without spin–orbit coupling, which lowers free atoms of Tl, Pb, Bi and Po, the cohesive energy is too high.", "A label such as Tl1 counts that element's sites, in the structure's order.", "The formation energy is relative to hcp Tl, hcp Ru, O₂ molecules and Cl₂ molecules.", "Our list of phases has no other structure of this formula, so none was compared.", "Its gap is called direct or indirect in the zone of the magnetic cell, which is twice as large as the crystal's primitive cell and folds its bands.", "Without a U, the gap in r²SCAN+rVV10 of a compound with moments on an open d shell can be several times too narrow.", "The magnetic orders were compared without spin–orbit coupling, which is strong on Ru, and can change which is lowest.", "r²SCAN+rVV10 can choose the wrong magnetic order, or give one to a crystal that really has none."], "caution": "Some of these results are doubtful; see the notes after them.", "values": {"formation_energy_eV_per_atom": -1.101, "energy_above_hull_meV_per_atom": 0, "cohesive_energy_eV_per_atom": 3.38, "band_gap_eV": 0.42, "gap_is_direct": true, "least_direct_gap_eV": 0.42, "density_g_per_cm3": 5.37, "volume_Å3_per_atom": 25.3, "magnetic_order": "antiferromagnetic", "kind_of_order_is_decided_in_this_method": true, "net_moment_μB_per_formula_unit": 0.0, "formation_energy_with_spin_orbit_eV_per_atom": -1.058, "band_gap_with_spin_orbit_eV": 0.36, "dimensions_of_bonding": 3, "is_polar": false, "nearest_neighbours_Å": {"Ru–O": 1.83, "Ru–Cl": 2.32, "Tl–Cl": 3.19}, "neighbours": {"Tl1": "8 Cl at 3.19 Å [TlCl₈ cube]", "Tl2": "12 Cl (8 at 3.40 and 4 at 3.57 Å) [TlCl₁₂ cuboctahedron]", "Ru": "1 O at 1.83 Å and 5 Cl (1 at 2.32 and 4 at 2.37 Å) [RuOCl₅ octahedron, angles 87 to 93°]", "O": "2 Ru at 1.83 Å (180° apart)", "Cl1": "1 Ru at 2.32 Å and 4 Tl at 3.57 Å", "Cl2": "1 Ru at 2.37 Å and 4 Tl (2 at 3.19 and 2 at 3.40 Å)"}, "shortest_distances_of_other_pairs_Å": {"Tl–O": 3.57, "Ru–Ru": 3.66}, "lowest_mixture_of_other_formulas": [{"formula": "Tl2RuCl6", "space_group": "Fm-3m", "share_of_atoms": 0.794, "formation_energy_eV_per_atom": -1.068, "structure_is_from": "Alexandria"}, {"formula": "TlCl", "space_group": "Pm-3m", "share_of_atoms": 0.118, "formation_energy_eV_per_atom": -1.214, "structure_is_from": "the Materials Project"}, {"formula": "RuO2", "space_group": "P4_2/mnm", "share_of_atoms": 0.088, "formation_energy_eV_per_atom": -1.236, "structure_is_from": "the Materials Project"}], "energy_above_that_mixture_meV_per_atom": -1}, "structure": {"cell": {"a": 7.131, "c": 16.919}, "sites": [["Tl", "4c", 0, 0.5, 0], ["Tl", "4d", 0, 0.5, 0.25], ["Ru", "4e", 0, 0, 0.1081], ["O", "2a", 0, 0, 0], ["Cl", "4e", 0, 0, 0.2451], ["Cl", "16m", 0.2351, 0.2351, 0.1156]], "relaxed_in": "r²SCAN+rVV10", "before_relaxation": {"source": "a guess, made by putting other elements into another crystal's structure, and relaxing or resizing it with learned potentials", "space_group": "I4/mmm", "cell": {"a": 7.244, "c": 17.068}, "sites": [["Tl", "4c", 0, 0.5, 0], ["Tl", "4d", 0, 0.5, 0.25], ["Ru", "4e", 0, 0, 0.1048], ["O", "2a", 0, 0, 0], ["Cl", "4e", 0, 0, 0.2416], ["Cl", "16m", 0.2318, 0.2318, 0.1139]]}}, "notes_on_the_results": {"notes": ["Through its 8 Cl, Tl1 shares faces with 2 Tl, edges with 4 Tl and 4 Ru, and corners with 8 Tl. Through its 12 Cl, Tl2 shares faces with 6 Tl and 4 Ru, and corners with 12 Tl. Through its 1 O and 5 Cl, Ru shares faces with 4 Tl, edges with 4 Tl, and a corner with 1 Ru (Ru–O–Ru 180°).", "The relaxed crystal is itself among the listed phases, one built by analogy with a form of K₄Ru₂OCl₁₀.", "Spin–orbit coupling changes the gap by at most a third, and on average narrows the direct gaps by under a third of the least one, so the bands are taken not to be inverted by it. Its band edges weren't searched for again with spin–orbit coupling, so its gap with that may be too wide."], "on_the_method": {"known_error": "On compounds with a large volume per atom in our tests, it missed measured formation enthalpies by 0.06 eV per atom and volumes by 1.7% on average. Its competing phases and elements may have used any of our builds. Put on one zero, their energies agreed within 0.13 meV per atom in nine of ten, but about one magnetic run in fifty ended in another state."}}, "run_times": {"relaxation_and_ground_state": ["The learned potential PET-MAD, first guess at the structure, which DFT may not use (17 atoms): 12 s on 4 vCPUs (AMD EPYC).", "Our DFT code, r²SCAN+rVV10 single point, 11 runs (17 atoms): from 8 s (32 k-points, light settings) to 38 s (32 k-points, spin-polarised) on 4 vCPUs (Intel Xeon), summing to 4.3 min.", "Our DFT code, r²SCAN+rVV10 single point, 6 runs (34 atoms, spin-polarised, light settings): from 12 s (16 k-points) to 32 s (32 k-points) on 16 vCPUs (Intel Xeon), summing to 2.1 min.", "Our DFT code, r²SCAN+rVV10 relaxation, 7 runs: from 11 s (17 atoms, 147 k-points, 2 steps) to 80 s (34 atoms, 3×3×3 k-mesh, spin-polarised, 7 steps) on 16 vCPUs (Intel Xeon), summing to 3.9 min.", "Our DFT code, r²SCAN+rVV10 single point with band energies, 3 runs (34 atoms, spin-polarised): from 32 s (16 k-points, bands at 12 k-points) to 82 s (48 k-points, bands at 32 k-points) on 16 vCPUs (Intel Xeon), summing to 2.5 min.", "Our DFT code, r²SCAN+rVV10+SOC single point with band energies (34 atoms, 16 k-points, bands at 12 k-points): 80 s on 16 vCPUs (Intel Xeon).", "Together these used 2.9 vCPU-hours."]}}